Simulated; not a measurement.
{"material": "amorphous SiO₂", "defect": "Fe in place of Si", "method": "These results are calculated by density functional theory, in the hybrid HSE06 unless a key names another functional. The film is modelled by 6 periodic cells, with no surface, which were chosen from 12 for a low energy, a wide gap and few dangling bonds. First the learned potential PET-MAD-S 1.6 quenched them from the melt at about 80 K/ps, with springs to keep hot anions from pairing. r²SCAN then aged each by keeping whichever of over 100 local disturbances lowered it, and r²SCAN+rVV10 relaxed it to zero stress. Plain r²SCAN then relaxed its atoms once more. Each site is a random Si atom of a cell. The film only relaxes about the defect, and isn't melted or annealed with it, so an impurity that was there during growth may be bonded otherwise. Our plane-wave PAW DFT code relaxed each charge at fixed volume and spin, first in r²SCAN (500 eV) from distorted starts and from the neighbouring charges' structures, and then in HSE06 (450 eV) from the best of those, at the k-point (¼, ¼, ¼), with Γ too for the band edges. Spin–orbit coupling and zero-point motion are left out. Charged cells have Kumagai and Oba's correction, and vertical levels that of Gake et al., both in our own code, with the film's dielectric constants from perturbation theory in r²SCAN, at Γ in one to three of its cells.", "known_error": "In our tests, mostly on vacancies, H and main-group guests in oxides and nitrides, a site's thermodynamic level in HSE06 moved by 0.05 eV in VASP at the same structures (root mean square), by 0.2 in a cell four times as large, and by 0.2 with 60% more starts, which moved a mean of six sites by 0.1. Most hardly moved, and a few by 1 eV or more. Those starts moved HSE06's vertical levels by 0.4 eV, and formation energies in both HSE06 and r²SCAN by 0.2, apart from two sites in Si₃N₄. Where we compared them, HSE06's gaps of such cells lay from about 1.5 eV under measured ones (SiO₂ and AlN) to about 1 over (Nb₂O₅), so whether a level near an edge is in a real film's gap isn't settled.", "check_against_measurements": "In HSE06, eleven vertical levels in amorphous oxides were 0.9 eV from measured absorption, photoemission and detrapping energies (root mean square), which misses our bar of 0.6, though an absorption also has the attraction that these leave out. The error in a change was 1.2 eV, against 2.1 for predicting none. HSE06's thermodynamic levels in two silicate glasses failed against redox potentials in melts: under 80% of pairs were in order, and changes were worse than predicting none. A melt compensates each charge and these cells don't, and the errors follow the defect's charge, by about 1 eV for each unit.", "warnings": ["Some of these results are doubtful; see the notes after them."], "definitions": "A level is the Fermi level at which two relaxed charges are equal in energy, whatever barrier lies between them. A vertical level keeps the atoms of its first charge, and has no attraction between electron and hole. Each method's edges are its own highest filled and lowest empty levels of the same cell with nothing added. They can be tail states, and they and the film's own traps can lie on the miscoordinated atoms that a fast quench leaves. U is the level at which a charge gains an electron less that at which it loses one. It is given only at sites where every carrier is on or beside the defect, and the spin on the Fe changes in both steps with no bond between anions made or broken, so its mean needn't be the difference of the mean levels. A carrier counts as spread if under about half of it lies in a sphere of 15 atoms' volume. So small a cell can't hold a shallow, hydrogen-like state. A state with no unpaired electron is spin-restricted. Each method has its own state of each charge, which is the lowest that it found, except that one with a spread carrier has to be 0.7 eV lower to count, and one with a carrier trapped elsewhere 0.5 eV. Charges that weren't tried can be lower, as the film itself can trap further carriers. A bond is any contact within 0.45 Å of the covalent radii's sum that no third atom bridges at over 80°. Formation energies have the Fermi level at the method's own valence edge, and exchange atoms with bcc Fe and Si. They leave out what the glass itself gained, where undoing the defect shows a gain. If the Fe held all the change, its formal valence would be the charge plus 4. An atom's spin or share is that in its Voronoi cell.", "charges_tried": ["+1", "0", "−1", "−2"], "charges_left_out_as_too_large_for_the_cell": ["−3"], "site": "1 of 6", "place_angstrom": [7.11, 6.62, 5.65], "bonds_of_the_Si_that_was_there_in_r2scan": "O at 1.61, O at 1.62, O at 1.62, O at 1.63 Å", "the_host_cells_atoms_by_number_of_bonds_in_r2scan": {"O": {"2": 72}, "Si": {"4": 36}}, "structure_before_relaxing_made_from_the_r2scan_host": {"lattice_angstrom": [[11.376, -0.183, 0.083], [-0.183, 11.779, 0.377], [0.083, 0.377, 11.96]], "positions_angstrom": {"O1": [1.97, 9.82, 11.91], "O2": [2.3, 9.64, 4.19], "O3": [10.48, 2.21, 10.49], "O4": [1.3, 4.61, 3.98], "O5": [5.87, 3.27, 6.01], "O6": [4.55, 8.43, 3.78], "O7": [4.61, 11.02, 4.01], "O8": [11.03, 9.3, 10.87], "O9": [1.16, 7.24, 3.78], "O10": [1.61, 10.75, 9.49], "O11": [3.93, 6.27, 11.7], "O12": [4.97, 10.13, 6.44], "O13": [10.45, 5.49, 7.13], "O14": [9.49, 6.19, 12.12], "O15": [6.29, 6.56, 4.25], "O16": [8.74, 8.62, 4.32], "O17": [3.85, 6.69, 9.14], "O18": [0.23, 9.35, 2.57], "O19": [5.28, 1.68, 1.22], "O20": [6.49, 10.69, 10.13], "O21": [9.2, 9.83, 6.56], "O22": [8.81, 4.47, 2.39], "O23": [4.32, 10.02, 8.95], "O24": [0.41, 2.1, 4.07], "O25": [6.4, 5.69, 6.76], "O26": [2.71, 11.08, 7.15], "O27": [5.01, 6.68, 1.91], "O28": [6.47, 3.86, 8.61], "O29": [10.86, 10.85, 0.69], "O30": [0.01, 9.15, 5.22], "O31": [6.12, 5.9, 10.27], "O32": [1.33, 6.48, 8.06], "O33": [1.57, 1.25, 7.79], "O34": [4.58, 4.18, 1.63], "O35": [8.68, 10.7, 11.4], "O36": [2.53, 0.57, 12.23], "O37": [7.26, 2.81, 3.79], "O38": [0.4, 1.68, 1.44], "O39": [8.39, 0.94, 9.36], "O40": [8.34, 3.88, 6.79], "O41": [9.13, 7.06, 2.36], "O42": [0.98, 3.34, 6.29], "O43": [11.14, 4.56, 11.08], "O44": [3.51, 9.99, 1.9], "O45": [5.22, 8.38, 10.73], "O46": [10.27, 3.97, 5.01], "O47": [10.62, 11.44, 3.35], "O48": [2.98, 8.46, 7.41], "O49": [6.85, 8.41, 2.46], "O50": [8.49, 4.7, 10.19], "O51": [8.59, 6.02, 5.35], "O52": [1.84, 8.19, 9.87], "O53": [10.85, 8.11, 7.69], "O54": [10.34, 6.46, 9.56], "O55": [6.0, 0.86, 5.24], "O56": [10.48, 1.89, 7.87], "O57": [2.49, 5.82, 1.98], "O58": [6.36, 3.37, 11.1], "O59": [7.77, 2.43, 1.17], "O60": [2.82, 2.29, 1.79], "O61": [9.56, 1.97, 2.91], "O62": [0.11, 10.85, 7.28], "O63": [9.08, 9.69, 2.03], "O64": [10.58, 11.65, 9.97], "O65": [0.95, 3.55, 8.92], "O66": [7.04, 0.82, 11.59], "O67": [11.23, 5.51, 2.11], "O68": [4.67, 2.54, 3.69], "O69": [4.29, 10.86, 11.42], "O70": [7.08, 10.49, 5.05], "O71": [1.66, 2.88, 11.32], "O72": [7.17, 8.11, 6.27], "Si73": [8.43, 8.43, 2.76], "Si74": [10.99, 1.27, 2.9], "Si75": [2.52, 7.44, 8.6], "Si76": [9.83, 5.47, 10.72], "Si77": [10.29, 10.69, 11.25], "Si78": [1.83, 1.63, 0.7], "Si79": [5.08, 9.95, 10.34], "Si80": [6.75, 4.14, 7.05], "Si81": [5.96, 2.37, 4.67], "Si82": [9.43, 4.84, 6.08], "Si83": [3.73, 9.78, 3.46], "Si84": [5.6, 11.08, 5.29], "Si85": [8.33, 2.94, 2.59], "Si86": [11.09, 6.58, 8.14], "Si87": [2.96, 10.51, 0.49], "Si88": [1.41, 11.43, 8.04], "Si89": [4.35, 2.66, 2.11], "Si90": [10.75, 9.39, 6.72], "Si91": [0.4, 3.38, 10.44], "Si92": [3.75, 9.9, 7.46], "Si93": [4.8, 6.82, 10.46], "Si94": [0.4, 3.55, 4.8], "Si95": [1.25, 9.54, 10.5], "Si96": [0.92, 8.83, 3.95], "Si97": [9.98, 1.26, 9.28], "Si98": [6.57, 1.88, 0.26], "Si99": [9.66, 5.68, 1.75], "Si100": [1.19, 5.85, 2.94], "Si101": [0.66, 2.57, 7.66], "Si102": [8.03, 9.31, 5.59], "Si103": [5.67, 7.51, 3.1], "Si104": [7.53, 11.69, 10.82], "Si105": [10.56, 10.31, 2.19], "Si106": [3.94, 5.63, 1.33], "Si107": [6.88, 4.48, 10.05], "Fe108": [7.11, 6.62, 5.65]}}, "gap_in_hse06_ev": 7.56, "gap_in_r2scan_ev": 6.42, "levels": [{"charges": "+1/0", "above_valence_edge_in_hse06_ev": 0.69, "below_conduction_edge_in_hse06_ev": 6.87, "above_valence_edge_in_r2scan_ev": 0.53}, {"charges": "0/−1", "above_valence_edge_in_hse06_ev": 2.6, "below_conduction_edge_in_hse06_ev": 4.96, "above_valence_edge_in_r2scan_ev": 2.37}, {"charges": "−1/−2", "above_valence_edge_in_hse06_ev": 7.1, "below_conduction_edge_in_hse06_ev": 0.46, "above_valence_edge_in_r2scan_ev": 6.43}], "vertical_levels": [{"from_charge": "+1", "to_charge": "0", "above_valence_edge_in_hse06_ev": 1.83, "below_conduction_edge_in_hse06_ev": 5.74}, {"from_charge": "0", "to_charge": "+1", "above_valence_edge_in_hse06_ev": -0.23, "below_conduction_edge_in_hse06_ev": 7.79, "notes_on_hse06": ["Here it lies within the valence band."]}, {"from_charge": "0", "to_charge": "−1", "above_valence_edge_in_hse06_ev": 4.17, "below_conduction_edge_in_hse06_ev": 3.39}, {"from_charge": "−1", "to_charge": "0", "above_valence_edge_in_hse06_ev": 1.3, "below_conduction_edge_in_hse06_ev": 6.26}, {"from_charge": "−1", "to_charge": "−2", "above_valence_edge_in_hse06_ev": 8.39, "below_conduction_edge_in_hse06_ev": -0.83, "notes_on_hse06": ["Here it lies within the conduction band."]}, {"from_charge": "−2", "to_charge": "−1", "above_valence_edge_in_hse06_ev": 5.73, "below_conduction_edge_in_hse06_ev": 1.83}], "u_by_charge_in_hse06_ev": {"0": 1.91, "−1": 4.5}, "states_in_hse06": [{"charge": "+1", "unpaired_electrons": 3, "carriers": "on or beside the defect", "lowest_of_the_charges_tried_at_fermi_levels": "below 0.69 eV", "formation_energy_in_r2scan_ev": 5.61, "correction_included_in_hse06_ev": 0.46, "bonds_of_the_added_Fe": "O at 1.69, O at 1.73, O at 1.73, O at 1.77, O at 2.04 Å", "atoms_with_most_spin": [{"atom": "Fe108", "spin": 2.65}, {"atom": "O51", "spin": 0.14, "from_the_added_atom_angstrom": 1.7, "bonds": "Si at 1.65, Fe at 1.73 Å"}, {"atom": "O25", "spin": 0.12, "from_the_added_atom_angstrom": 1.7, "bonds": "Si at 1.68, Fe at 1.69 Å"}], "other_minima": [{"uncorrected_energy_over_this_in_hse06_ev": 0.23, "unpaired_electrons": 3}, {"uncorrected_energy_over_this_in_hse06_ev": 0.37, "unpaired_electrons": 1}], "unpaired_electrons_tried_in_either_method": [1, 3], "starts": {"HSE06": 6, "r²SCAN": 11}, "largest_force_ev_per_angstrom": 0.044, "relaxed_positions_of_atoms_that_moved_over_0.15_angstrom": {"O5": [5.9, 3.46, 5.92], "O6": [4.68, 8.64, 3.78], "O7": [4.45, 11.18, 4.09], "O16": [8.23, 8.3, 4.47], "O21": [9.15, 9.9, 6.38], "O23": [4.26, 10.17, 8.98], "O25": [6.65, 5.84, 6.74], "O27": [4.81, 6.69, 2.04], "O28": [6.48, 4.01, 8.55], "O29": [10.74, 10.77, 0.79], "O49": [6.84, 8.26, 2.29], "O51": [8.72, 5.9, 5.23], "O53": [10.68, 8.13, 7.63], "O57": [2.4, 5.71, 1.91], "O63": [9.04, 9.69, 2.43], "O70": [6.97, 10.6, 4.98], "O72": [6.97, 8.31, 6.47], "Si84": [5.5, 11.23, 5.32], "Si102": [7.84, 9.44, 5.63], "Fe108": [7.3, 6.84, 5.54]}}, {"charge": "0", "unpaired_electrons": 4, "carriers": "on or beside the defect", "lowest_of_the_charges_tried_at_fermi_levels": "above 0.69 eV and below 2.60 eV", "formation_energy_in_r2scan_ev": 6.14, "bonds_of_the_added_Fe": "O at 1.73, O at 1.77, O at 1.83, O at 1.85, O at 2.10 Å", "atoms_with_most_spin": [{"atom": "Fe108", "spin": 3.44}, {"atom": "O15", "spin": 0.23, "from_the_added_atom_angstrom": 1.8, "bonds": "Si at 1.59, Fe at 1.85 Å"}, {"atom": "O72", "spin": 0.12, "from_the_added_atom_angstrom": 1.8, "bonds": "Si at 1.61, Fe at 1.83 Å"}, {"atom": "O51", "spin": 0.1, "from_the_added_atom_angstrom": 1.8, "bonds": "Si at 1.61, Fe at 1.77 Å"}], "unpaired_electrons_tried_in_either_method": [0, 2, 4], "starts": {"HSE06": 1, "r²SCAN": 11}, "largest_force_ev_per_angstrom": 0.032, "relaxed_positions_of_atoms_that_moved_over_0.15_angstrom": {"O5": [5.95, 3.43, 5.94], "O6": [4.63, 8.59, 3.73], "O7": [4.52, 11.15, 4.04], "O15": [6.15, 6.52, 4.14], "O16": [8.26, 8.32, 4.49], "O21": [9.21, 9.94, 6.36], "O25": [6.67, 5.82, 6.85], "O27": [4.78, 6.82, 1.84], "O29": [10.75, 10.76, 0.81], "O44": [3.43, 10.12, 1.92], "O46": [10.37, 3.85, 5.07], "O49": [6.82, 8.3, 2.29], "O51": [8.68, 5.81, 5.16], "O53": [10.69, 8.15, 7.65], "O57": [2.4, 5.71, 1.9], "O63": [9.04, 9.69, 2.43], "O72": [7.05, 8.34, 6.57], "Si73": [8.32, 8.33, 2.84], "Si102": [7.86, 9.41, 5.68], "Si105": [10.54, 10.27, 2.34], "Fe108": [7.28, 6.81, 5.57]}}, {"charge": "−1", "unpaired_electrons": 5, "carriers": "on or beside the defect", "lowest_of_the_charges_tried_at_fermi_levels": "above 2.60 eV and below 7.10 eV", "formation_energy_in_r2scan_ev": 8.5, "correction_included_in_hse06_ev": 0.38, "bonds_of_the_added_Fe": "O at 1.83, O at 1.86, O at 1.87, O at 1.87 Å", "atoms_with_most_spin": [{"atom": "Fe108", "spin": 4.23}, {"atom": "O25", "spin": 0.2, "from_the_added_atom_angstrom": 1.8, "bonds": "Si at 1.58, Fe at 1.83 Å"}, {"atom": "O72", "spin": 0.17, "from_the_added_atom_angstrom": 1.9, "bonds": "Si at 1.58, Fe at 1.87 Å"}, {"atom": "O51", "spin": 0.17, "from_the_added_atom_angstrom": 1.9, "bonds": "Si at 1.58, Fe at 1.87 Å"}], "unpaired_electrons_tried_in_either_method": [1, 3, 5], "starts": {"HSE06": 1, "r²SCAN": 16}, "largest_force_ev_per_angstrom": 0.018, "relaxed_positions_of_atoms_that_moved_over_0.15_angstrom": {"O15": [6.14, 6.47, 4.07], "O16": [8.5, 8.57, 4.36], "O21": [9.27, 9.99, 6.39], "O25": [6.36, 5.68, 7.0], "O27": [4.83, 6.81, 1.75], "O28": [6.53, 3.71, 8.65], "O49": [6.81, 8.36, 2.31], "O51": [8.74, 6.0, 5.33], "O53": [10.69, 8.08, 7.59], "O57": [2.41, 5.72, 1.9], "O70": [7.08, 10.64, 5.02], "O72": [7.12, 8.4, 6.51]}}, {"charge": "−2", "unpaired_electrons": 4, "carriers": "on or beside the defect", "lowest_of_the_charges_tried_at_fermi_levels": "above 7.10 eV", "formation_energy_in_r2scan_ev": 14.93, "correction_included_in_hse06_ev": 1.64, "bonds_of_the_added_Fe": "O at 1.95, O at 1.97, O at 1.99, O at 2.01 Å", "atoms_with_most_spin": [{"atom": "Fe108", "spin": 3.68}], "unpaired_electrons_tried_in_either_method": [0, 2, 4], "starts": {"HSE06": 1, "r²SCAN": 15}, "largest_force_ev_per_angstrom": 0.046, "relaxed_positions_of_atoms_that_moved_over_0.15_angstrom": {"O11": [3.8, 6.19, 11.57], "O12": [4.89, 10.14, 6.3], "O15": [6.13, 6.25, 3.92], "O16": [8.54, 8.63, 4.38], "O21": [9.35, 10.05, 6.38], "O25": [6.1, 5.72, 7.0], "O27": [4.8, 6.85, 1.67], "O40": [8.25, 4.02, 6.75], "O46": [10.27, 3.83, 5.13], "O51": [8.86, 6.09, 5.16], "O55": [5.85, 0.91, 5.2], "O57": [2.4, 5.7, 1.91], "O70": [7.13, 10.65, 5.1], "O72": [7.26, 8.41, 6.66], "Si80": [6.66, 4.27, 7.06], "Si102": [8.0, 9.4, 5.71], "Si103": [5.61, 7.38, 2.98], "Fe108": [7.01, 6.75, 5.61]}}], "notes_on_the_results": {"warnings": ["HSE06 often shares a hole between two O in silica, as at five of our six sites of Al there, where spin resonance finds it on one."]}}